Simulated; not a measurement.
{"material": "amorphous SiO₂/largely crystalline HfO₂ with an oxide layer of 50% Sc and 50% Tc", "family": "dipole layers between amorphous silica and largely crystalline hafnia", "design": {"dopant": "Sc", "codopant": "Tc", "share": 50}, "added_cations_1e14_per_cm2": {"Sc": 3.63, "Tc": 3.63}, "method": "Learned potentials made this structure. NEP89 quenched the two films, and PET-MAD relaxed them, and then, with every mass set to 25 u, melted the middle of the stack at 5000 K, held it at 3200 K for 4.5 ps, cooled it to 1400 K in 9 ps and then to 100 K, and relaxed it. r²SCAN at 500 eV (PAW, Γ point, dipole correction) then relaxed it for up to 12 steps, towards 0.12 eV/Å. Atoms tagged 0 stayed where the potentials put them, and those tagged 2 moved as one body. The undoped stacks' and crystalline oxides' values were calculated beforehand in the DFT code, with the same PAW files. A threshold shift is the vacuum step of a blank, which is the same stack with a layer of HfO₂, less this stack's. In trials with Tc alone, no chain of bonds joined the silica to the hafnia in 8 of 11 cells. The shift of such a cell is that of two separate faces with the oxide between them, and not of a bonded gate stack.", "check_against_measurements": "This method missed its check: for six elements, differences between mean shifts were 0.32 V off, where 0.25 was allowed and predicting no change gives 0.44. That supports a large change's direction, and not its size. The other quantities are unchecked. Measured with Sc alone, in other stacks: −0.05 V for a whole film of its oxide, with fixed charge taken out (Adachi et al., ECS Transactions 11(4), 157, 2007). No measured shift was compared for Tc.", "limits": "There is no silicon channel, gate metal or fixed charge, and the layer was put at the interface by hand. The potentials have no explicit long-range electrostatics. PET-MAD's energies favour large dipoles more than r²SCAN's do, so it probably exaggerates differences between layers. The slab's free faces can set its gap. The melt's height is fixed by an assumed volume for each oxide, which the added thickness mostly repeats.", "note": "This is one small glass. Its step scatters from glass to glass by 0.6 to 1.2 V, depending on the layer, so only the mean of many is a prediction. A state's shares are as the DFT code divides it among the atoms, and another division would give other shares.", "zero_of_the_shifts": "The blank only adds HfO₂ to HfO₂, which should shift nothing, yet its vacuum step lies 0.26 ± 0.05 V from that of the stack with no layer, for an unknown cause. So the zero of these shifts is unsure by about that much, and those from the blank were mostly more negative than the measured ones. This layer's mean shift is negative from the blank and positive from the stack with no layer, so the calculation doesn't show which way it moves a threshold.", "threshold_shift_of_all_cells_V": {"mean": -0.241, "standard_error": 0.084, "cells": 105, "mean_from_the_stack_with_no_layer": 0.039}, "r2SCAN": {"vacuum_step_hafnia_less_silica_eV": -0.364, "slab_gap_eV": 0.872, "highest_filled_state_shares": {"O": 0.95, "Si": 0.0, "Hf": 0.05, "Sc": 0.0, "Tc": 0.0}, "lowest_empty_state_shares": {"O": 0.47, "Si": 0.0, "Hf": 0.02, "Sc": 0.02, "Tc": 0.49}, "threshold_shift_V": -1.206, "largest_force_left_eV_per_angstrom": 1.229, "dopants": {"Sc": {"effective_coordination_number": 4.38, "oxygen_bond_angstrom": 2.047, "share_of_its_oxygens_on_Si": 0.17, "share_of_its_oxygens_on_Hf": 0.61}, "Tc": {"effective_coordination_number": 4.28, "oxygen_bond_angstrom": 1.755, "share_of_its_oxygens_on_Si": 0.05, "share_of_its_oxygens_on_Hf": 0.47}}, "Si_O_Si_bridges": 45, "oxygens_on_one_Si": 6, "O_O_bonds": 0}, "structure_from_the_learned_potentials": {"cell_angstrom": [10.5, 10.5, 30.0], "elements": "O Si Si O O Si Si O O Si O O O O O O Si Si O O O O O Si O O O O O Si O O Si Si Si O O O O O Si O Si O O Si O Si O O O O O O Si Si Si O Si O Si O O O O O Si Si Si O O O O O O O Hf O O Hf Hf O Hf O Hf O O Hf O O O Hf O O Hf O Hf O O Hf O O O O Hf O O O Hf Hf O O O Hf O Hf O Hf O O O Hf O Hf O Hf O O O Hf O O Hf O O Hf O Hf O O O Hf O O O O O Sc O O Tc O O Sc O O Tc O O O O Tc O O O O O O Sc Sc O Tc", "tags": "0111011010010010000011001111000001011000110100110100011000110100110110001221211212112121121222211112112222122112222121112112211212111221221121221111111111111111111111111111", "positions_angstrom": [[3.617, 1.126, 7.141], [0.241, 0.891, 11.304], [8.027, 0.947, 11.596], [8.008, 0.977, 9.962], [2.63, 7.328, 5.314], [9.399, 6.012, 12.47], [3.103, 1.013, 11.081], [6.095, 4.151, 5.552], [6.792, 6.436, 9.825], [1.507, 3.139, 5.937], [9.418, 0.23, 5.768], [2.176, 8.188, 9.878], [2.141, 4.634, 5.698], [0.182, 6.115, 5.76], [5.96, 3.117, 10.047], [10.441, 2.784, 5.605], [6.279, 2.517, 5.742], [1.749, 6.162, 6.09], [7.219, 9.412, 6.62], [8.988, 1.961, 7.691], [3.422, 9.958, 11.297], [9.476, 1.582, 12.097], [2.459, 2.173, 5.041], [8.832, 9.543, 6.721], [8.787, 10.111, 16.684], [4.663, 7.717, 10.973], [8.778, 8.142, 10.178], [2.444, 7.694, 12.484], [9.32, 8.074, 6.325], [2.61, 7.685, 8.41], [4.846, 8.746, 6.081], [6.202, 2.205, 7.341], [6.778, 5.261, 6.542], [4.454, 4.123, 14.094], [9.443, 6.507, 6.696], [0.073, 1.26, 9.723], [6.839, 1.839, 12.179], [1.699, 2.822, 7.532], [9.465, 6.393, 8.328], [7.808, 2.2, 5.29], [9.228, 8.846, 11.564], [3.985, 2.616, 14.472], [3.26, 8.761, 5.858], [3.285, 9.337, 17.355], [5.09, 1.649, 5.025], [9.194, 1.832, 6.066], [2.91, 1.48, 9.551], [3.143, 8.355, 11.217], [9.324, 9.931, 8.22], [8.961, 5.649, 10.936], [3.969, 6.852, 8.724], [2.619, 8.9, 7.336], [6.53, 4.688, 8.042], [0.051, 9.778, 11.424], [5.616, 2.783, 11.63], [3.077, 2.262, 8.168], [6.088, 8.315, 6.987], [6.265, 6.781, 6.497], [8.458, 6.617, 9.714], [1.687, 1.33, 11.826], [3.602, 1.123, 5.51], [4.274, 1.895, 11.696], [8.343, 5.433, 6.197], [1.749, 6.509, 7.698], [8.041, 9.875, 12.044], [9.598, 7.641, 12.578], [5.746, 3.326, 8.419], [9.227, 0.91, 8.891], [5.354, 7.237, 9.591], [5.972, 8.356, 8.62], [3.092, 10.142, 5.008], [4.138, 3.494, 8.268], [4.405, 7.949, 15.309], [0.323, 7.921, 22.969], [0.372, 9.672, 24.924], [9.133, 4.455, 19.577], [1.738, 9.67, 23.449], [6.217, 9.107, 17.313], [4.015, 3.64, 18.803], [6.987, 2.664, 23.467], [0.232, 8.208, 20.831], [5.575, 0.919, 22.979], [8.068, 1.035, 20.467], [0.966, 6.16, 21.182], [9.578, 4.415, 24.559], [8.284, 4.104, 15.687], [8.43, 9.668, 24.989], [2.72, 6.163, 19.509], [3.412, 1.731, 17.225], [8.098, 4.414, 23.181], [2.043, 3.822, 16.682], [6.987, 6.165, 23.467], [3.173, 9.669, 24.983], [8.432, 6.168, 24.989], [1.738, 2.67, 23.446], [4.44, 9.249, 20.348], [2.778, 9.728, 19.338], [6.298, 6.727, 18.796], [1.03, 2.167, 18.754], [6.99, 9.666, 23.463], [1.681, 9.699, 21.318], [7.128, 6.331, 21.311], [5.617, 2.664, 24.94], [5.571, 4.413, 22.981], [1.736, 6.171, 23.449], [2.853, 7.921, 23.165], [6.869, 9.514, 14.717], [8.101, 7.916, 23.176], [9.577, 7.917, 24.559], [8.619, 3.585, 17.644], [6.807, 9.919, 21.29], [5.572, 7.91, 22.98], [8.431, 2.664, 24.992], [9.579, 0.917, 24.558], [5.617, 6.162, 24.94], [10.323, 0.788, 17.411], [0.321, 4.419, 22.967], [0.224, 4.165, 20.869], [0.813, 10.35, 18.961], [6.566, 3.916, 17.888], [0.374, 2.67, 24.925], [2.425, 1.695, 15.217], [6.749, 2.242, 21.339], [4.32, 4.418, 24.561], [5.616, 9.666, 24.93], [5.521, 5.607, 17.186], [4.037, 6.371, 20.854], [2.855, 0.918, 23.163], [9.594, 10.144, 20.889], [4.32, 7.917, 24.561], [9.626, 2.313, 20.975], [3.28, 10.308, 14.603], [0.682, 0.993, 20.794], [2.851, 4.422, 23.165], [0.373, 6.168, 24.925], [5.148, 0.657, 20.94], [0.326, 0.924, 22.967], [4.321, 0.917, 24.56], [1.222, 0.302, 16.159], [6.085, 1.026, 19.22], [8.104, 0.916, 23.172], [8.04, 6.189, 19.55], [3.174, 2.669, 24.976], [3.174, 6.171, 24.98], [9.186, 7.707, 15.363], [9.255, 7.657, 19.72], [1.586, 2.757, 21.378], [1.751, 6.299, 13.691], [10.036, 2.596, 16.549], [5.129, 4.662, 15.48], [3.091, 8.925, 15.658], [3.743, 6.216, 17.817], [1.606, 4.475, 19.307], [10.03, 3.709, 14.606], [8.396, 5.626, 13.706], [8.805, 5.752, 17.488], [8.673, 6.134, 15.629], [1.768, 7.914, 19.431], [3.283, 1.034, 20.052], [6.38, 1.216, 16.344], [1.048, 2.583, 14.276], [7.065, 10.105, 16.265], [5.401, 3.984, 12.709], [8.641, 1.68, 18.562], [6.941, 6.522, 15.965], [10.469, 5.513, 15.375], [3.216, 5.117, 13.786], [1.737, 7.936, 15.311], [5.379, 2.232, 17.89], [5.54, 7.566, 20.843], [0.257, 5.214, 12.837], [2.438, 3.095, 18.151]]}, "structure_after_r2SCAN": {"cell_angstrom": [10.5, 10.5, 30.0], "elements": "O Si Si O O Si Si O O Si O O O O O O Si Si O O O O O Si O O O O O Si O O Si Si Si O O O O O Si O Si O O Si O Si O O O O O O Si Si Si O Si O Si O O O O O Si Si Si O O O O O O O Hf O O Hf Hf O Hf O Hf O O Hf O O O Hf O O Hf O Hf O O Hf O O O O Hf O O O Hf Hf O O O Hf O Hf O Hf O O O Hf O Hf O Hf O O O Hf O O Hf O O Hf O Hf O O O Hf O O O O O Sc O O Tc O O Sc O O Tc O O O O Tc O O O O O O Sc Sc O Tc", "tags": "0111011010010010000011001111000001011000110100110100011000110100110110001221211212112121121222211112112222122112222121112112211212111221221121221111111111111111111111111111", "positions_angstrom": [[3.617, 1.126, 7.141], [0.338, 0.818, 11.248], [8.129, 0.906, 11.596], [8.105, 0.983, 9.974], [2.63, 7.328, 5.314], [9.631, 5.981, 12.249], [3.238, 0.914, 10.998], [6.095, 4.151, 5.552], [6.788, 6.388, 9.785], [1.507, 3.139, 5.937], [9.418, 0.23, 5.768], [2.191, 8.153, 9.891], [2.141, 4.634, 5.698], [0.182, 6.115, 5.76], [5.966, 3.005, 10.014], [10.441, 2.784, 5.605], [6.279, 2.517, 5.742], [1.749, 6.162, 6.09], [7.219, 9.412, 6.62], [8.988, 1.961, 7.691], [3.654, 9.889, 11.096], [9.606, 1.51, 12.09], [2.459, 2.173, 5.041], [8.832, 9.543, 6.721], [9.441, 10.305, 16.044], [4.695, 7.596, 10.979], [8.698, 8.126, 10.117], [2.511, 7.794, 12.507], [9.32, 8.074, 6.325], [2.61, 7.685, 8.41], [4.846, 8.746, 6.081], [6.202, 2.205, 7.341], [6.778, 5.261, 6.542], [4.702, 4.221, 13.984], [9.443, 6.507, 6.696], [0.166, 1.28, 9.694], [6.911, 1.768, 12.161], [1.699, 2.822, 7.532], [9.465, 6.393, 8.328], [7.808, 2.2, 5.29], [9.281, 8.804, 11.454], [4.262, 2.689, 14.337], [3.26, 8.761, 5.858], [4.004, 9.514, 16.913], [5.09, 1.649, 5.025], [9.194, 1.832, 6.066], [2.925, 1.515, 9.563], [3.216, 8.307, 11.189], [9.324, 9.931, 8.22], [9.012, 5.601, 10.806], [3.969, 6.852, 8.724], [2.619, 8.9, 7.336], [6.53, 4.688, 8.042], [0.098, 9.724, 11.241], [5.7, 2.718, 11.606], [3.077, 2.262, 8.168], [6.088, 8.315, 6.987], [6.265, 6.781, 6.497], [8.438, 6.594, 9.661], [1.835, 1.05, 11.864], [3.602, 1.123, 5.51], [4.319, 1.823, 11.77], [8.343, 5.433, 6.197], [1.749, 6.509, 7.698], [8.146, 9.837, 12.029], [9.782, 7.598, 12.386], [5.746, 3.326, 8.419], [9.292, 0.916, 8.879], [5.368, 7.206, 9.569], [5.972, 8.356, 8.62], [3.092, 10.142, 5.008], [4.138, 3.494, 8.268], [4.953, 7.728, 15.008], [0.988, 7.997, 22.585], [1.037, 9.748, 24.54], [9.765, 4.528, 19.242], [2.403, 9.746, 23.065], [7.171, 9.176, 17.248], [4.628, 3.902, 18.186], [7.651, 2.739, 23.084], [0.816, 8.322, 20.478], [6.24, 0.994, 22.595], [8.709, 1.087, 20.113], [1.618, 6.245, 20.803], [10.243, 4.49, 24.176], [8.657, 4.152, 15.449], [9.095, 9.744, 24.605], [3.241, 6.32, 19.263], [3.791, 1.972, 16.786], [8.763, 4.489, 22.797], [2.447, 4.25, 16.346], [7.651, 6.24, 23.083], [3.838, 9.744, 24.6], [9.097, 6.244, 24.605], [2.402, 2.745, 23.062], [5.066, 9.316, 19.948], [3.421, 9.813, 18.932], [6.857, 6.686, 18.486], [1.55, 2.415, 18.275], [7.655, 9.741, 23.079], [2.347, 9.796, 20.905], [7.751, 6.415, 20.962], [6.281, 2.74, 24.556], [6.236, 4.489, 22.597], [2.401, 6.246, 23.065], [3.517, 7.997, 22.781], [7.248, 9.377, 14.562], [8.766, 7.991, 22.792], [10.241, 7.992, 24.175], [9.151, 3.615, 17.377], [7.449, 9.989, 20.9], [6.237, 7.985, 22.597], [9.096, 2.739, 24.609], [10.244, 0.993, 24.174], [6.282, 6.238, 24.556], [10.928, 0.944, 16.977], [0.986, 4.495, 22.584], [0.879, 4.214, 20.51], [1.5, 10.58, 18.505], [7.134, 3.821, 17.635], [1.039, 2.746, 24.541], [2.761, 1.517, 14.204], [7.402, 2.303, 20.952], [4.984, 4.494, 24.178], [6.281, 9.742, 24.546], [5.875, 5.546, 17.066], [4.617, 6.482, 20.535], [3.52, 0.994, 22.779], [10.265, 10.187, 20.487], [4.985, 7.993, 24.178], [10.278, 2.372, 20.573], [3.777, 9.993, 14.082], [1.344, 1.075, 20.409], [3.516, 4.498, 22.781], [1.037, 6.244, 24.542], [5.794, 0.724, 20.573], [0.991, 0.999, 22.583], [4.986, 0.992, 24.176], [1.829, 0.567, 15.636], [6.728, 1.102, 18.859], [8.768, 0.992, 22.789], [8.645, 6.24, 19.227], [3.839, 2.745, 24.592], [3.839, 6.247, 24.597], [9.506, 7.685, 15.04], [9.857, 7.698, 19.377], [2.244, 2.81, 20.986], [1.899, 6.268, 13.644], [10.496, 2.698, 16.14], [5.495, 4.742, 15.288], [3.708, 8.785, 15.333], [4.219, 6.484, 17.533], [2.322, 4.544, 19.025], [10.351, 3.801, 14.283], [8.674, 5.55, 13.494], [9.31, 5.794, 17.165], [8.947, 6.14, 15.372], [2.297, 8.069, 19.039], [3.989, 1.128, 19.564], [6.854, 1.174, 16.036], [1.397, 2.722, 13.79], [7.685, 10.132, 15.98], [5.562, 3.998, 12.56], [9.292, 1.67, 18.19], [7.276, 6.537, 15.798], [10.88, 5.553, 15.039], [3.466, 5.193, 13.676], [2.268, 7.873, 15.294], [5.883, 2.256, 17.568], [6.145, 7.641, 20.489], [0.521, 5.219, 12.498], [2.957, 3.294, 17.611]]}, "run_times": ["melt and quench of 2 cells with the learned potential PET-MAD, 64 runs (172 atoms): 2,296 to 7,483 s each on 4 vCPUs (AMD EPYC, Intel Xeon).", "r²SCAN relaxation, 128 runs (172 atoms): 174 to 1,281 s each on 16 vCPUs (AMD EPYC, Intel Xeon).", "HSE06 single point, 4 runs (172 atoms): 741 to 2,002 s each on 16 vCPUs (AMD EPYC, Intel Xeon)."]}